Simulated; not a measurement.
{"formula": "TlNbTeO6", "space_group": "Ima2", "property": "relaxed structure and formation energy", "method": {"name": "r²SCAN", "program": "our DFT code", "known_error": "On oxides and halides in our tests, it missed measured formation enthalpies by 0.07 eV per atom and volumes by 1% on average. Its competing phases and elements may have used any of our builds. Put on one zero, their energies agreed within 0.13 meV per atom in nine of ten, but about one magnetic run in fifty ended in another state."}, "notes": ["The values with spin–orbit coupling rest on a further run, with no atom moved. All the others leave it out. In our tests on six compounds, our DFT code and VASP differed by 0.01 eV per atom on average in the coupling's effect on the formation energy.", "The hull is built from a list of measured and predicted phases of these elements, in the same method. Most of those were relaxed by a learned potential and then loosely by DFT, which in a few left the potential's cell as it was.", "In our tests the cohesive energies of 22 transition metals missed by 0.4 eV per atom on average, and a compound carries its elements' errors in proportion.", "Without spin–orbit coupling, which lowers free atoms of Tl, Pb, Bi and Po, the cohesive energy is too high.", "A label such as O1 counts that element's sites, in the structure's order.", "The formation energy is relative to hcp Tl, bcc Nb, trigonal Te and O₂ molecules.", "Our list of phases has no other structure of this formula, so none was compared.", "In a wide-gap oxide of Ti, V, Nb, Ta, Mo or W, the gap in r²SCAN is typically 0 to 15% below the measured edge of absorption, by our tests."], "structure": {"cell": {"a": 7.218, "b": 10.221, "c": 7.446}, "sites": [["Tl", "4b", 0.25, 0.1224, 0], ["Nb", "4b", 0.25, 0.739, 0.1992], ["Te", "4a", 0, 0, 0.4255], ["O", "4b", 0.25, 0.0717, 0.4201], ["O", "4b", 0.25, 0.6818, 0.4306], ["O", "8c", 0.0554, 0.6226, 0.1088], ["O", "8c", 0.056, 0.6229, 0.7412]], "relaxed_in": "r²SCAN", "before_relaxation": {"source": "a calculated one from the Materials Project", "space_group": "Ima2", "cell": {"a": 7.328, "b": 10.377, "c": 7.54}, "sites": [["Tl", "4b", 0.25, 0.1442, 0], ["Nb", "4b", 0.25, 0.7398, 0.2031], ["Te", "4a", 0, 0, 0.4301], ["O", "4b", 0.25, 0.0728, 0.4274], ["O", "4b", 0.25, 0.683, 0.4349], ["O", "8c", 0.0538, 0.6227, 0.1141], ["O", "8c", 0.0545, 0.6228, 0.7451]]}}, "values": {"formation_energy_eV_per_atom": -1.803, "energy_above_hull_meV_per_atom": 0, "cohesive_energy_eV_per_atom": 4.9, "band_gap_eV": 3.15, "gap_is_direct": false, "least_direct_gap_eV": 3.36, "density_g_per_cm3": 6.3, "volume_Å3_per_atom": 15.26, "magnetic_order": "none", "formation_energy_with_spin_orbit_eV_per_atom": -1.773, "band_gap_with_spin_orbit_eV": 3.15, "least_direct_gap_with_spin_orbit_eV": 3.35, "dimensions_of_bonding": 3, "is_polar": true, "nearest_neighbours_Å": {"Nb–O": 1.82, "Te–O": 1.9, "Tl–O": 2.85}, "neighbours": {"Tl": "7 O at 2.85 to 3.39 Å [2 more O at 3.51 Å]", "Nb": "6 O at 1.82 to 2.16 Å [NbO₆ octahedron, uneven bonds, angles 83 to 97°]", "Te": "6 O (4 at 1.90 and 2 at 1.95 Å) [TeO₆ octahedron, angles 86 to 94°]", "O1": "2 Te at 1.95 Å (136° apart) and 2 Tl at 3.17 and 3.18 Å", "O2": "2 Nb at 1.82 and 2.16 Å (139° apart) and 1 Tl at 3.15 Å", "O3": "1 Te at 1.90 Å and 1 Nb at 1.96 Å (Te–O–Nb 143°)", "O4": "1 Te at 1.90 Å, 1 Nb at 2.01 Å (Te–O–Nb 136°) and 2 Tl at 2.85 and 3.39 Å"}, "shortest_distances_of_other_pairs_Å": {"Nb–Nb": 3.73}, "lowest_mixture_of_other_formulas": [{"formula": "TlNb5O13", "space_group": "Pbcm", "share_of_atoms": 0.422, "formation_energy_eV_per_atom": -2.757, "structure_is_by_analogy": true}, {"formula": "TlTe2O6", "space_group": "C2/m", "share_of_atoms": 0.4, "formation_energy_eV_per_atom": -1.019, "structure_is_by_analogy": true}, {"formula": "Tl2TeO6", "space_group": "P321", "share_of_atoms": 0.1, "formation_energy_eV_per_atom": -0.948, "structure_is_from": "the Materials Project"}, {"formula": "Tl2TeO4", "space_group": "C2/c", "share_of_atoms": 0.078, "formation_energy_eV_per_atom": -1.008, "structure_is_from": "our own calculations"}], "energy_above_that_mixture_meV_per_atom": -58}, "notes_on_the_results": {"notes": ["DFT reaches this structure both by itself and after a learned potential has taken the relaxation's first steps. No distortion of lower symmetry was looked for, except any that an order of spins or orbitals brings, so the crystal may be unstable against one.", "Through its 7 O, Tl shares faces with 1 Nb and 2 Te, edges with 2 Tl, and corners with 2 Tl, 3 Nb and 2 Te. Through its 6 O, Nb shares a face with 1 Tl, and corners with 3 Tl, 2 Nb (Nb–O–Nb 139°) and 4 Te. Through its 6 O, Te shares faces with 2 Tl, and corners with 2 Tl, 4 Nb and 2 Te (Te–O–Te 136°).", "No moments survive from a start with parallel spins.", "The band gap is indirect, from a point near k = (0, 0, 0.66) to Γ. The least direct gap lies at the zone-boundary point k = (0.5, 0.5, 0). Here k is in the reciprocal axes of the conventional cell."]}, "run_times": {"relaxation_and_ground_state": ["The learned potential PET-MAD, first guess at the structure, which DFT may not use (18 atoms): 15 s on 4 vCPUs (AMD EPYC).", "Our DFT code, r²SCAN single point, 3 runs (18 atoms): from 11 s (3×3×3 k-mesh) to 37 s (45 k-points, spin-polarised) on 4 vCPUs (Intel Xeon), summing to 76 s.", "Our DFT code, r²SCAN relaxation, 3 runs (18 atoms): from 36 s (3×3×3 k-mesh, 7 steps) to 66 s (5×5×5 k-mesh, 2 steps) on 4 vCPUs (Intel Xeon), summing to 2.6 min.", "Our DFT code, r²SCAN single point with band energies, 3 runs (18 atoms, 45 k-points): from 20 s (bands at 7 k-points) to 81 s (bands at 55 k-points) on 4 vCPUs (Intel Xeon), summing to 2.4 min.", "Our DFT code, r²SCAN+SOC single point with band energies (18 atoms, 3×3×3 k-mesh, bands at 10 k-points): 26 s on 4 vCPUs (AMD EPYC 9R45).", "Together these used 28 vCPU-minutes."]}}